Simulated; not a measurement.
{"fragment": "CHCHCH", "formula": "C3H3", "face": "NiSi₂(111)", "about": "Part of a network of reactions for the thermal atomic layer deposition of NiSi2 on itself. The slab was cut from the crystal at rev-vdW-DF2's lattice (a = 5.437 Å), and is 10.9 Å thick, with its lowest 50% of atoms held and Si outermost. In rev-vdW-DF2 it had the lowest surface energy of 18 endings of 9 low-index faces that aren't polar, each in its smallest cell, at chemical potentials midway between those of the film's equilibria with its two neighbouring solids. In rev-vdW-DF2's tests of this slab with Cl, CO and an adatom, a finer k-mesh than the energies' moved an energy of adsorption by up to 0.02 eV (2.5%), a wider cell (where the site was the same) by 0.009 eV (1.1%), and more held layers by 0.01 eV (1.2%), where the percentages are of those energies' mean size.", "method": "Plane-wave PAW DFT. rev-vdW-DF2 made the structures and vibrations, from starts that learned potentials proposed, and r²SCAN+rVV10, optB88-vdW and RPBE are single points on those structures. optB88-vdW is close kin to rev-vdW-DF2, so their agreement shows little, and RPBE has no dispersion, so it binds large fragments too weakly. A star marks what is adsorbed. Each fragment is alone in its cell on a clean face, where a film that grows is crowded and rough. Energies are electronic, with no zero-point energy unless they say so. The slab is Ni36Si72, with its lowest 54 atoms held, in a cell of 1.15 nm² by 27.5 Å, with a dipole correction. Its k-mesh is 2×2 shifted for structures and 3×3 shifted for energies, which are extrapolated from a Gaussian smearing of 0.2 eV. Each energy had a search for lower electronic states. rev-vdW-DF2's also tested for a magnet, and the other methods have spin only where it found one. Free molecules and solids were relaxed in rev-vdW-DF2 too, in cells and meshes of their own, and each method has one cutoff for them and the slab. Atoms count as bonded within 1.22 times the sum of their covalent radii plus 0.1 Å, and hollows of different stacking aren't told apart. Wavenumbers are with the slab held still, so by the reduced mass the stretch of a bond to one of its atoms is too low, by up to about half where that atom is much the lighter.", "search": "The learned potential PET-MAD relaxed 112 starts, which were made by docking it at random sites. It then tried 64 changes to the lowest. Another learned potential relaxed 144 more starts. DFT relaxed 3 of the proposed structures.", "known_errors": ["Against 9 binding energies of H, O and small molecules on Ru, Rh and Ir, derived from measurements, the mean absolute error was 0.33 eV (29% of the mean size) in rev-vdW-DF2, 0.49 (43%) in r²SCAN+rVV10, 0.33 (29%) in optB88-vdW and 0.29 (25%) in RPBE. In rev-vdW-DF2, all of them were too strong. RPBE's error is mostly that of NH₃ and two alkanes, which it binds too weakly or not at all. In rev-vdW-DF2, 7 differences between them of over 0.2 eV (0.61 on average) were 25% off, and 100% had the right sign. So rev-vdW-DF2 missed our pass mark (0.2 eV and 25%, with differences under 50% off and 85% right in sign). Trends between faces are barely tested. No measured case had a halogen, a precursor or a large ligand, or was on Mo or a compound.", "A random 75 early fragments were searched again, about three times as hard and from another seed. In rev-vdW-DF2 that found a state over 0.1 eV lower (3% of a mean formation energy) in 6 of them, by at most 0.8 eV. The larger ones among them had had about 50 to 65 starts on PET-MAD, where later ones have 112."], "first_starts_that_became_something_else_on_PET-MAD": {"CHCCH* + H*": 3, "cyclo[CHCHCH]*": 2, "CH2CCH*": 1}, "formation_energy_eV": {"reaction": "3 CH4(g) → CHCHCH* + 4.5 H2(g)", "rev-vdW-DF2": 3.31, "r²SCAN+rVV10": 3.6, "optB88-vdW": 3.26, "RPBE": 4.2, "range": "0.94 eV, 26% of their mean size (0.34 eV without RPBE)", "signs": "agree"}, "in_rev-vdW-DF2": {"bonded": "C to 1 Si; C to 1 Ni and 1 Si", "bonds_to_the_slab_Å": {"C1–Si(s)": [1.86], "C5–Si(s)": [1.88], "C5–Ni(s)": [2.1]}, "own_bonds_Å": {"C1–H2": 1.09, "C1–C3": 1.35, "C3–H4": 1.1, "C3–C5": 1.47, "C5–H6": 1.1}, "bader_charge_e": -1.48, "bader_charges_e": {"C1": -0.73, "H2": 0.04, "C3": -0.01, "H4": 0.03, "C5": -0.85, "H6": 0.03}, "work_function_eV": {"clean": 4.74, "with_it": 4.48}, "d_band_centre_of_the_bonded_atoms_when_clean_eV": -2.67, "largest_move_of_a_slab_atom_Å": 0.08, "poses_and_their_eV_above_it_on_the_structures_mesh": [["C to 1 Si; C to 1 Ni and 1 Si", 0.0], ["C to 1 Si (×2)", 0.38]], "structure_Å": "C1 0.00 0.00 1.80; H2 -0.75 -0.31 2.53; C3 1.00 0.84 2.15; H4 1.09 1.16 3.19; C5 2.01 1.37 1.23; H6 3.02 1.44 1.68; Si(s) -0.11 -0.49 0.00; Ni(s) 1.87 0.58 -0.71; Si(s) 1.82 2.83 0.07"}, "run_times": ["a search for a fragment's poses with the learned potential PET-MAD (114 atoms): 872 s on 16 vCPUs (AMD EPYC).", "relaxations with a learned potential, and not DFT (114 atoms): 23 s on one shared H100.", "rev-vdW-DF2 relaxation of a slab, 4 runs (108 to 114 atoms): 33 to 115 s each on 16 vCPUs (AMD EPYC).", "rev-vdW-DF2 single point on a slab, with a search for lower electronic states, 3 runs (108 to 114 atoms): 26 to 469 s each on 16 vCPUs (AMD EPYC).", "r²SCAN+rVV10 single point on a slab, with a search for lower electronic states, 2 runs (108 to 114 atoms): 128 to 245 s each on 16 vCPUs (AMD EPYC).", "optB88-vdW single point on a slab, with a search for lower electronic states, 2 runs (108 to 114 atoms): 47 to 93 s each on 16 vCPUs (AMD EPYC).", "RPBE single point on a slab, with a search for lower electronic states, 2 runs (108 to 114 atoms): 45 to 67 s each on 16 vCPUs (AMD EPYC).", "rev-vdW-DF2 force constants of an adsorbate by finite differences in the DFT code (114 atoms): 1,150 s on 16 vCPUs (AMD EPYC)."]}